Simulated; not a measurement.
{"defect": "interstitial O", "place": "4.0 Å inside the electrode from interface 1", "stack": "amorphous HfO₂ between Ti₃AlC(001) electrodes", "series": ["Interstitial O, in a stack of amorphous HfO₂ between Ti₃AlC(001) electrodes, by its depth", "Interstitial O inside the electrode, for amorphous HfO₂ between electrodes, by the electrode"], "model": "The clean cell has 285 atoms and an area of 139 Å², with sides of 11.8 and 11.8 Å. It repeats the electrode and the oxide with no vacuum, so it's a shorted capacitor with two interfaces, whose outer planes of metal are 18.5 Å apart. The electrode is 5 atomic planes of cubic antiperovskite Ti₃AlC(001), ending in its planes of Ti and Al, as a stand-in for TiAlC. It has r²SCAN's lattice. The oxide has its exact formula, with no further oxygen for the electrode. So thin a glass lies partly in layers along the electrodes. The learned potential PET-MAD melted the oxide and cooled it over 19 ps to its bulk's density, with springs that kept the electrode whole and the layers from mixing. r²SCAN took the lowest of 3 such stacks, tried 14 local disturbances on it (none of the last round lowered it by over 0.06 eV), and relaxed its atoms and period. It is one model, and a real interface has many structures. A barrier comes from a straight line through the oxide's inner potentials, extended towards the metal, though in a glass they can bend. ", "method": "Plane-wave PAW DFT, with waves that fade out about a cutoff of 510 eV and end at 561, a shifted 2×2×1 k-mesh and 0.2 eV of Gaussian smearing, extrapolated to none. The meta-GGA r²SCAN relaxed all the atoms. The screened hybrid HSE06, the meta-GGA LAK and the GGA PBEsol are single points on its structures. Each functional's last run had a search for lower electronic states, and a free spin unless a note says otherwise. A hybrid gives the oxide the widest gap of these, and is the least suited to the metal. The learned potential PET-MAD tried it in 14 voids of this region, and relaxed 23 more starts around the best. r²SCAN relaxed 5 of the resulting forms. Before r²SCAN's lowest form was chosen, another learned potential relaxed 64 distortions of the best so far, and r²SCAN relaxed 1 of the new forms that it gave. The lattice is the clean stack's. Every formation energy includes r²SCAN's step to a 4×4×1 mesh, which is −0.01 eV. The oxide's band edges are its bulk's in the same functional, lined up by the potential at its inner atoms. A glass's lie in the tails of its bands. The cell is neutral, so any charge on the defect comes from the electrodes, whose Fermi level sets it. Every value is for this cell's 7.2 × 10¹³ defects per cm², with no correction to a lone defect. Inside the oxide that density favours smaller charges, lowers a positive defect's levels and raises a negative one's. No value has vibrations or temperature.", "known_errors": "Against 10 measured barriers for electrons, in stacks with stoichiometric interfaces, HSE06 was 1.34 eV off on average (42% of their size), mostly too low. That failed our check, as it did no better between like cases than predicting no change. Against 8 measured barriers for electrons, in stacks with oxidised interfaces, HSE06 was 0.80 eV off on average (25% of their size), mostly too low. That failed our check, as it did no better between like cases than predicting no change. A defect's shift of the barrier had the measured sign in 9 of 9 cases in HSE06, as a median over sites, though 7 of those medians were under 0.1 eV. No formation energy or size of a shift was checked. Where this model's barriers differ from a real gate's, a defect inside the oxide can take another charge there, and its energy differs by about its charge times that. In r²SCAN, doubling the cell's area (at one k-point) lowered the formation energies of charged defects inside the oxide by 0.07 to 0.21 eV in HfO₂ (four cases, averaging 3.5% of their mean size) and by 0.4 to 0.5 eV in SiO₂ (three, 23%). It moved two in amorphous Al₂O₃ by −0.1 and +0.7 eV, the second of which had rebuilt the small cell's glass, and two at an interface by up to 0.06 eV. A harder search, from other random starts, agreed within 0.02 eV in 22 of 23 sampled cases, and lowered one O vacancy in a glass by 1.4 eV (23%). Both used only PET-MAD. Further starts from another learned potential lowered 5 of 50 cases by over 0.1 eV, by a median of 0.4 eV (19%) and up to 4.8, and the method says whether this case had those. No search annealed, so a lower form can still be missed, above all in a glass.", "notes": ["In r²SCAN and PBEsol the oxide's inner atoms hold a little charge at the Fermi level, in the tails of the electrode's states or in states of their own.", "With a free spin HSE06 makes a false magnet of this electrode (0.10 μB on its average atom), so its values here have no spin."], "conventions": "A formation energy exchanges atoms with O₂ molecules. Edges and peaks count from the Fermi level, and the near atoms' places from the defect, with z rising through the oxide from interface 1 to 2. The barrier runs from the Fermi level to the oxide's conduction edge. The bands' shift fades towards a far electrode because the two are shorted. The barrier's shift follows that of the bands back to the nearer interface, and a positive one raises the electrode's effective work function.", "formation_energy_eV": {"HSE06": -4.22, "LAK": -4.06, "r²SCAN": -4.36, "PBEsol": -4.35}, "electron_barrier_of_the_clean_interface_eV": {"HSE06": 1.19, "LAK": 0.94, "r²SCAN": 0.91, "PBEsol": 0.75}, "shift_of_that_barrier_eV": {"HSE06": -0.01, "LAK": -0.01, "r²SCAN": 0.0, "PBEsol": 0.0}, "agreement_of_the_functionals": {"formation_energy": "the same sign in all, with a spread of 0.30 eV, or 7% of its mean size", "shift_of_the_barrier": "within 0.02 eV of zero in all, with a spread of 0.01 eV"}, "relaxed_structure": {"r²SCAN": {"bonds_angstrom": {"O286": {"Al56": 1.84, "Ti55": 2.03, "Ti50": 2.03, "Ti79": 2.07, "Ti39": 2.08}}, "largest_move_of_a_host_atom_angstrom": {"within 5 Å": 0.21, "beyond": 0.05}, "near_atoms_angstrom": {"O286": [0.0, 0.0, 0.0], "Al56": [-1.3, -1.29, -0.04], "Ti55": [-1.23, 1.61, 0.0], "Ti50": [1.61, -1.23, 0.0], "Ti79": [0.29, 0.27, 2.03], "Ti39": [0.26, 0.25, -2.05], "Al54": [1.95, 1.93, -0.02], "C40": [-1.14, 1.81, -2.05], "C33": [1.79, -1.15, -2.08], "C80": [-1.14, 1.82, 2.07], "C73": [1.8, -1.15, 2.08], "Ti59": [-2.64, 0.37, 2.31], "Ti34": [0.32, -2.65, -2.31], "Ti74": [0.42, -2.73, 2.25], "Ti19": [-2.68, 0.43, -2.35], "Ti38": [0.4, 3.21, -1.9], "Ti71": [3.28, 0.36, 1.82]}}}, "other_minima_without_the_electronic_search": {"r²SCAN": [{"eV_higher": 0.04, "bonded_to": "four Ti and one Al"}, {"eV_higher": 0.13, "bonded_to": "four Ti and one Al"}, {"eV_higher": 1.47, "bonded_to": "five Ti and one Al"}]}, "electrons": {"HSE06": {"oxide_edges_nearest_the_defect_in_the_clean_stack_eV": {"valence": -4.36, "conduction": 1.19}, "bader_charges": {"O286": -1.67, "Al56": -0.4, "Ti55": 1.4, "Ti50": 1.38, "Ti79": 1.4, "Ti39": 1.38}, "their_changes_from_the_clean_stack": {"Al56": 0.88, "Ti55": 0.14, "Ti50": 0.15, "Ti79": 0.14, "Ti39": 0.15}, "shift_of_the_oxide's_bands_eV_by_distance_from_that_interface": {"4 Å": 0.0, "6 Å": -0.01, "9 Å": -0.01, "12 Å": -0.01, "14 Å": -0.01}}, "LAK": {"oxide_edges_nearest_the_defect_in_the_clean_stack_eV": {"valence": -3.65, "conduction": 0.94}, "bader_charges": {"O286": -1.61, "Al56": -0.69, "Ti55": 1.51, "Ti50": 1.5, "Ti79": 1.5, "Ti39": 1.5}, "their_changes_from_the_clean_stack": {"Al56": 0.91, "Ti55": 0.11, "Ti50": 0.12, "Ti79": 0.11, "Ti39": 0.12}, "spin_on_the_near_atoms_muB": 0.04, "shift_of_the_oxide's_bands_eV_by_distance_from_that_interface": {"4 Å": 0.0, "6 Å": 0.0, "9 Å": -0.01, "12 Å": -0.01, "14 Å": -0.01}}, "r²SCAN": {"oxide_edges_nearest_the_defect_in_the_clean_stack_eV": {"valence": -3.54, "conduction": 0.91}, "bader_charges": {"O286": -1.62, "Al56": -0.48, "Ti55": 1.39, "Ti50": 1.37, "Ti79": 1.38, "Ti39": 1.38}, "their_changes_from_the_clean_stack": {"Al56": 0.9, "Ti55": 0.13, "Ti50": 0.14, "Ti79": 0.13, "Ti39": 0.14}, "spin_on_the_near_atoms_muB": 0.04, "shift_of_the_oxide's_bands_eV_by_distance_from_that_interface": {"4 Å": 0.0, "6 Å": 0.0, "9 Å": -0.01, "12 Å": -0.01, "14 Å": -0.01}}, "PBEsol": {"oxide_edges_nearest_the_defect_in_the_clean_stack_eV": {"valence": -3.14, "conduction": 0.75}, "bader_charges": {"O286": -1.6, "Al56": -0.22, "Ti55": 1.25, "Ti50": 1.23, "Ti79": 1.24, "Ti39": 1.23}, "their_changes_from_the_clean_stack": {"Al56": 0.82, "Ti55": 0.15, "Ti50": 0.16, "Ti79": 0.15, "Ti39": 0.15}, "spin_on_the_near_atoms_muB": 0.0, "shift_of_the_oxide's_bands_eV_by_distance_from_that_interface": {"4 Å": 0.0, "6 Å": 0.0, "9 Å": -0.01, "12 Å": -0.01, "14 Å": -0.01}}}, "run_times": ["survey of an interstitial's places with the learned potential PET-MAD (286 atoms): 98 s on 16 vCPUs (Intel Xeon).", "search of the defect's forms with the learned potential PET-MAD (286 atoms): 233 s on 16 vCPUs (Intel Xeon).", "relaxation with r²SCAN (285 atoms): 162 s on 16 vCPUs (AMD EPYC).", "single point with r²SCAN, 3 runs (285 to 286 atoms): 2,310 to 3,974 s each on 32 vCPUs (AMD EPYC, Intel Xeon).", "relaxation with r²SCAN, 7 runs (285 to 286 atoms): 930 to 2,373 s each on 32 vCPUs (AMD EPYC, Intel Xeon).", "relaxations with a learned potential, and not DFT (286 atoms): 12 s on one shared H100.", "single point with r²SCAN, 2 runs (285 to 286 atoms): 103 to 148 s each on one H200.", "single point with HSE06, 3 runs (285 to 286 atoms): 110 to 978 s each on one H200.", "single point with LAK, 2 runs (285 to 286 atoms): 2,747 to 3,416 s each on 32 vCPUs (AMD EPYC).", "single point with PBEsol, 2 runs (285 to 286 atoms): 959 to 1,430 s each on 32 vCPUs (Intel Xeon)."]}